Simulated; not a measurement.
{"step": "WCl6* + SiH3* → WCl5* + SiH3Cl*", "face": "W(110)", "about": "Part of a network of reactions for the thermal atomic layer deposition of W on itself. The slab was cut from the crystal at rev-vdW-DF2's lattice (a = 3.172 Å), and is 6.7 Å thick, with its lowest 50% of atoms held. In rev-vdW-DF2's tests of this slab with Cl, CO and an adatom, a finer k-mesh than the energies' moved an energy of adsorption by up to 0.04 eV (2.1%), a wider cell (where the site was the same) by 0.010 eV (0.5%), and more held layers by 0.02 eV (0.8%), where the percentages are of those energies' mean size.", "method": "Plane-wave PAW DFT in our DFT code. rev-vdW-DF2 made the structures and vibrations, from starts that learned potentials proposed, and r²SCAN+rVV10, optB88-vdW and RPBE are single points on those structures. optB88-vdW is close kin to rev-vdW-DF2, so their agreement shows little, and RPBE has no dispersion, so it binds large fragments too weakly. A star marks what is adsorbed. Each fragment is alone in its cell on a clean face, where a film that grows is crowded and rough. Energies are electronic, with no zero-point energy unless they say so. The slab is W64, with its lowest 32 atoms held, in a cell of 1.14 nm² by 25 Å, with a dipole correction. Its k-mesh is 3×3 for structures and 3×3 for energies, which are extrapolated from a Gaussian smearing of 0.2 eV. Each energy had a search for lower electronic states. rev-vdW-DF2's also tested for a magnet, and the other methods have spin only where it found one. Wavenumbers are with the slab held still, so by the reduced mass the stretch of a bond to one of its atoms is too low, by up to about half where that atom is much the lighter. Reactants and products are each at their lowest found, and apart, from runs that aren't among those timed here. For a metal complex that any cycle doses, a whole silane, H2, O2, O3 and N2O, that is only among the forms in which it lands from the gas. Atoms count as bonded within 1.22 times the sum of their covalent radii plus 0.1 Å, and hollows of different stacking aren't told apart.", "search": "The learned potential PET-MAD began 36 scans and 80 guesses with the bonds half made, and refined the lowest. Another learned potential climbed from 32 copies of the lowest tops. DFT tried 1 of the lowest paths, and a lower one may exist. Moves between sites and conformers are taken to be faster than the step. One calculator jumped between all these structures, which is the likely cause of any warning on its trajectory's energy.", "known_errors": ["Against 15 barriers of small molecules on Ru, Rh, Ir and NiAl, derived from measurements (three are those of functionals that match molecular beams, one of them RPBE), the mean absolute error was 0.41 eV (46% of the mean size) in rev-vdW-DF2, 0.50 (55%) in r²SCAN+rVV10, 0.35 (39%) in optB88-vdW and 0.16 (18%) in RPBE. On average rev-vdW-DF2 put the 7 from the gas 0.56 eV (77%) too low, the 5 splittings on the surface 0.29 eV (31%) too low and the 3 recombinations 0.28 eV (22%) too high. In rev-vdW-DF2, 29 differences between them of over 0.2 eV (0.87 on average) were 58% off, and 86% had the right sign. So rev-vdW-DF2 missed our pass mark (0.2 eV and 25%, with differences under 50% off and 85% right in sign). RPBE met it. Trends between faces are barely tested. No measured case had a halogen, a precursor or a large ligand, or was on Mo or a silicide.", "In all 26 whole reactions that were checked against tabulated enthalpies (of metal halides, carbonyls and RuO₄), all four methods put the way from the gaseous precursor to the film too far uphill, by a mean 1.6 to 1.9 eV a molecule (47% to 57% of the mean size). Their spread doesn't show this error, and how it's shared among the steps is unknown.", "A random 162 steps were searched again on PET-MAD alone, about three times as hard and from another seed. In rev-vdW-DF2 its top was over 0.1 eV lower (about 14% of a typical barrier) in 24, and that much higher in 11. Only 10 of the lower ones were converged saddles that lead to the products, and those were at most 0.5 eV lower.", "As a test of the program alone, VASP made r²SCAN+rVV10 single points on the same structures for 1099 steps of smaller fragments without spin. Its barriers differed from our DFT code's by a mean 0.004 eV (0.6% of their mean size), and by at most 0.03."], "outcome": "On the lowest proposed path DFT couldn't converge this step's saddle, so the barrier is only an estimate, which may be too high or too low. The top is no stationary point: DFT relaxed it with its reacting coordinates held where PET-MAD's path was highest, and with springs on any other bond within the adsorbate that was about to part. Its distances from the slab were held too, as a first relaxation slid away from that point or was otherwise unsound. ", "reaction_energy_eV": {"rev-vdW-DF2": -3.15, "r²SCAN+rVV10": -3.26, "optB88-vdW": -2.92, "RPBE": -2.66, "range": "0.60 eV, 20% of their mean size (0.34 eV without RPBE)", "signs": "agree"}, "in_rev-vdW-DF2": {"apart": {"WCl6*": "Cl to 2 W (×2); Cl to 1 W", "SiH3*": "Si to 3 W; H to 1 W (×2)", "WCl5*": "W to 4 W; Cl to 1 W (×2); Cl to 2 W (×2)", "SiH3Cl*": "Si to 3 W; H to 1 W (×3)"}, "at_the_top": {"bonds_to_the_slab_Å": {"Cl3–W(s)": [2.58, 2.61, 2.87], "Cl6–W(s)": [2.55], "Cl7–W(s)": [2.52, 2.61, 2.88], "Si8–W(s)": [2.45, 2.51, 2.64], "H9–W(s)": [1.85], "H10–W(s)": [1.85]}, "own_bonds_Å": {"W1–Cl2": 2.28, "W1–Cl3": 2.66, "W1–Cl4": 2.27, "W1–Cl5": 2.28, "W1–Cl6": 2.47, "W1–Cl7": 2.57, "Si8–H9": 1.7, "Si8–H10": 1.74, "Si8–H11": 1.49}, "bader_charge_e": -1.78, "bader_charges_e": {"W1": 1.81, "Cl2": -0.47, "Cl3": -0.62, "Cl4": -0.46, "Cl5": -0.46, "Cl6": -0.58, "Cl7": -0.61, "Si8": 1.23}, "work_function_eV": {"clean": 5.02, "with_it": 5.38}, "d_band_centre_of_the_bonded_atoms_when_clean_eV": 0.0, "moment_of_the_cell_μB": 1.97, "largest_move_of_a_slab_atom_Å": 0.11, "wavenumbers_cm-1": "52i 18 40 52 55 68 82 88 101 105 119 138 154 163 173 190 214 225 233 237 317 355 358 370 374 482 500 632 918 1125 1528 1531 2169", "structure_Å": "W1 0.00 0.00 3.87; Cl2 1.36 1.78 4.31; Cl3 -1.00 1.64 2.03; Cl4 -1.81 0.56 5.11; Cl5 0.91 -1.55 5.26; Cl6 -1.30 -1.67 2.61; Cl7 1.80 -0.56 2.11; Si8 -2.43 6.33 1.91; H9 -3.93 5.55 1.89; H10 -1.04 5.28 1.87; H11 -2.42 6.59 3.37; W(s) -2.07 0.42 -0.02; W(s) 0.71 0.43 0.06; W(s) -0.18 3.01 0.01; W(s) -1.13 -2.16 0.11; W(s) 3.48 0.42 0.00; W(s) -2.00 8.18 0.08; W(s) -3.92 5.57 0.04; W(s) -1.05 5.54 0.04"}}, "notes": ["WCl6* is taken as it lands from the gas, with no full bond from its W to the slab. A form with one may be much lower, and may be the one in which it lands on another face.", "Past the top further bonds part, to give WCl2* + SiH2Cl* + 3 Cl* + H*, so the path doesn't end at the equation's products, and any backward rate follows only from detailed balance."], "run_times": ["a search for a fragment's poses with the learned potential PET-MAD (71 atoms): 601 s on 16 vCPUs (AMD EPYC).", "a search for a step's saddles with the learned potential PET-MAD (75 atoms): 1,593 s on 16 vCPUs (AMD EPYC).", "a run of our DFT code that needed more memory (75 atoms): 11,451 s on 16 vCPUs (Intel Xeon).", "rev-vdW-DF2 search for a saddle and its ends in our DFT code, with the learned potential PET-MAD choosing the steps (75 atoms): 9,630 s on 32 vCPUs (AMD EPYC).", "rev-vdW-DF2 relaxation of a slab in our DFT code (64 atoms): 78 s on 16 vCPUs (Intel Xeon).", "rev-vdW-DF2 single point on a slab in our DFT code, with a search for lower electronic states, 3 runs (64 to 75 atoms): 122 to 404 s each on 16 vCPUs (AMD EPYC, Intel Xeon).", "r²SCAN+rVV10 single point on a slab in our DFT code, with a search for lower electronic states, 2 runs (64 to 75 atoms): 151 to 476 s each on 16 vCPUs (AMD EPYC).", "optB88-vdW single point on a slab in our DFT code, with a search for lower electronic states, 2 runs (64 to 75 atoms): 45 to 334 s each on 16 vCPUs (AMD EPYC).", "RPBE single point on a slab in our DFT code, with a search for lower electronic states, 2 runs (64 to 75 atoms): 29 to 346 s each on 16 vCPUs (AMD EPYC).", "searches for saddles and their ends with a learned potential, and not DFT (75 atoms): 44 s on one shared H100.", "rev-vdW-DF2 relaxation of a held top in our DFT code, with the learned potential PET-MAD choosing the steps (75 atoms): 191 s on 16 vCPUs (AMD EPYC).", "rev-vdW-DF2 force constants of an adsorbate by finite differences in our DFT code, 2 runs (75 atoms): 1,580 to 5,096 s each on 16 vCPUs (AMD EPYC, Intel Xeon)."]}